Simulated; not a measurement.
{"formula": "RuIn3", "space_group": "P4_2/mnm", "property": "band gap under pressure", "method": {"name": "r²SCAN, from cells of slightly less and more volume with the shape and atoms relaxed, at 0 K", "program": "dft", "known_error": "In our tests of r²SCAN on nine mostly stiff crystals without moments, the gap's dE/d ln V was on average 1.0 eV from the measured one and its dE/dP 7 meV per GPa, though a soft crystal's error per GPa can be many times that."}, "notes": ["The remaining notes are on the crystal's structure and ground state.", "In an intermetallic compound, boride, carbide or silicide of a transition metal, the gap in r²SCAN can be too wide as well as too narrow."], "caution": "Some of these results are doubtful; see the notes after them.", "values": {"gap_slope_with_pressure_meV_per_GPa": -17.4, "gap_slope_with_log_volume_eV": 1.63, "least_direct_gap_slope_with_log_volume_eV": 0.07, "hydrostatic_bulk_modulus_GPa": 93.5}, "structure": {"cell": {"a": 7.022, "c": 7.298}, "sites": [["Ru", "4f", 0.156, 0.156, 0], ["In", "4c", 0, 0.5, 0], ["In", "8j", 0.3448, 0.3448, 0.2636]], "relaxed_in": "r²SCAN", "starting_structure": "a calculated one from the Materials Project"}, "ground_state": {"method": "r²SCAN", "program": "dft", "energy_above_hull_meV_per_atom": 0, "band_gap_eV": 0.39, "magnetic_order": "none"}, "notes_on_the_results": {"notes": ["With 1% less and more volume (steps of 0.01 in ln V), and the shape and atoms relaxed, the pressure changes by +0.96 and −0.91 GPa, which is a bulk modulus of 93.5 GPa. Each 1% of volume changes a by 0.27% and c by 0.45%.", "The r²SCAN gap changes by −17 meV when squeezed and by +16 meV when stretched, so dE/d ln V is 1.63 eV and dE/dP is −17.4 meV per GPa.", "The least direct gap changes by −1 meV when squeezed and by +1 meV when stretched, so its dE/d ln V is 0.07 eV and its dE/dP is −0.7 meV per GPa.", "A slope of under 1 eV in the volume is within the method's error, so even its sign is unsure.", "The remaining notes are on the crystal's structure and ground state.", "The crystal's relaxation began in space group P-4n2 with 16 atoms in the primitive cell, and ended within 0.03 Å of the higher symmetry of space group P4_2/mnm."]}, "run_times": {"this_property": ["r²SCAN relaxation in a fixed cell, 5 runs (16 atoms, 108 k-points): from 8 s (1 step) to 37 s (4 steps) on 16 vCPUs, summing to 1.9 min.", "r²SCAN single point with band energies, 3 runs (16 atoms, 108 k-points, bands at 26 k-points): 12 to 15 s each on 16 vCPUs, summing to 41 s.", "Together these used 42 vCPU-minutes."]}}